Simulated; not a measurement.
{"formula": "C26H16N8O4", "space_group": "P-1", "property": "spin–orbit splittings at the band edges", "method": {"name": "r²SCAN with spin–orbit coupling", "program": "dft", "known_error": "In our tests on 11 semiconductors with no atom heavier than tellurium, r²SCAN's split-off energies were typically 5% under the measured ones (in Carrier and Wei, arXiv:cond-mat/0403409), while its gaps are usually too narrow, and its spin splittings have had only one test against measurement (Sakano et al., arXiv:1205.3005)."}, "notes": ["The bands, and so the gap, were made self-consistent with spin–orbit coupling, with no atom moved.", "The crystal has an inversion, which with time reversal keeps every level twofold, so no band's spins are split.", "Coordinates of k are in the reciprocal axes of the conventional cell."], "caution": "The crystal's structure or ground state is in some doubt; see the notes after the results.", "structure": {"cell": {"a": 4.58, "b": 8.926, "c": 12.251, "alpha": 91.7, "beta": 98.7, "gamma": 89.97}, "sites": [["C", "2i", 0.0098, 0.2001, 0.2081], ["C", "2i", 0.0407, 0.2786, 0.9258], ["C", "2i", 0.0254, 0.7013, 0.2623], ["C", "2i", 0.1176, 0.2744, 0.1231], ["C", "2i", 0.1256, 0.2355, 0.3164], ["C", "2i", 0.1266, 0.7751, 0.1773], ["C", "2i", 0.1477, 0.7257, 0.3718], ["C", "2i", 0.2096, 0.3994, 0.7851], ["C", "2i", 0.3454, 0.343, 0.3368], ["C", "2i", 0.3544, 0.8791, 0.1968], ["C", "2i", 0.3746, 0.833, 0.3933], ["C", "2i", 0.442, 0.4126, 0.2474], ["C", "2i", 0.4753, 0.9079, 0.3078], ["H", "2i", 0.0443, 0.1825, 0.3844], ["H", "2i", 0.1046, 0.419, 0.5843], ["H", "2i", 0.1636, 0.8821, 0.8149], ["H", "2i", 0.3324, 0.9101, 0.0446], ["H", "2i", 0.4043, 0.4284, 0.9542], ["H", "2i", 0.3479, 0.0105, 0.6731], ["H", "2i", 0.4459, 0.3769, 0.4194], ["H", "2i", 0.4754, 0.8564, 0.478], ["O", "2i", 0.0522, 0.6494, 0.4529], ["O", "2i", 0.4543, 0.9481, 0.1133], ["N", "2i", 0.0175, 0.7695, 0.9814], ["N", "2i", 0.243, 0.3821, 0.8989], ["N", "2i", 0.3376, 0.4824, 0.7219], ["N", "2i", 0.331, 0.3803, 0.141]], "relaxed_in": "r²SCAN+rVV10", "starting_structure": "a measured one from the Crystallography Open Database"}, "values": {"r²SCAN_gap_without_the_coupling_eV": 1.59, "r²SCAN_gap_with_the_coupling_eV": 1.59, "valence_top_at": "near k = (0.48, 0.4, −0.19)", "conduction_bottom_at": "zone-boundary point k = (0, 0.5, −0.5)", "valence_spin_splitting_meV": 0, "valence_spin_splitting_coefficient_α_eV_Å": 0, "conduction_spin_splitting_meV": 0, "conduction_spin_splitting_coefficient_α_eV_Å": 0}, "ground_state": {"method": "r²SCAN+rVV10", "program": "dft", "energy_above_hull_meV_per_atom": 222, "magnetic_order": "none"}, "notes_on_the_results": {"notes": ["Without the coupling, neither edge is a threefold level that lies clear of the other bands, so no split-off energy is given.", "The remaining notes are on the crystal's structure and ground state.", "Its volume ends 5% smaller than in the measured structure from which it began. The calculation leaves out thermal and zero-point expansion.", "In our tests on crystals of molecules, so narrow a gap in r²SCAN+rVV10 was typically 25 to 40% narrower than HSE06's, which may itself be too narrow."]}, "run_times": {"this_property": ["r²SCAN single point, 2 runs (54 atoms): 7 s (20 k-points) and 17 s (96 k-points) on 16 vCPUs (AMD EPYC).", "r²SCAN single point with band energies, 3 runs (54 atoms, 20 k-points): from 11 s (bands at 30 k-points) to 27 s (bands at 98 k-points) on 16 vCPUs, summing to 54 s.", "r²SCAN+SOC single point with band energies (54 atoms, 20 k-points, with a search for the band edges over many further k-points): 24 s on 16 vCPUs (AMD EPYC).", "Together these used 27 vCPU-minutes."]}}